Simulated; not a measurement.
{"formula": "Pt2CuZn", "space_group": "I4/mmm", "property": "surface energy and work function", "of": {"face": "(0 0 1)", "terminations": ["2 Pt, with CuZn at 1.74 Å beneath it as cut", "CuZn, with 2 Pt at 1.74 Å beneath it as cut"]}, "method": {"name": "r²SCAN on a slab", "program": "dft", "known_error": "In our r²SCAN tests, work functions were 0.2 eV too low on average and up to 0.7 (37 faces of 16 crystals), and five elements' mean surface energies within 21% of measurement; compounds' are untested."}, "notes": ["The surface stress is rough: in our test on one face of a metal, it went from 0.8 to 1.9 N/m with the mesh and the thickness.", "The cut breaks 25.3 Pt–Cu (2.64 Å) and 25.3 Pt–Zn (2.64 Å) bonds per nm², for the two new faces together.", "The slab's two sides differ, so its energy and stress are their means, and any pair of numbers is in the order of the terminations.", "The slab is bare and stoichiometric. A learned potential (PET-OMat) chose its cut and starting positions, from which r²SCAN relaxed it, with its middle held. A reconstruction may have been missed, and no other thickness was tried.", "The values leave out spin–orbit coupling."], "structure": {"cell": {"a": 3.978, "c": 6.972}, "sites": [["Pt", "4d", 0, 0.5, 0.25], ["Cu", "2a", 0, 0, 0], ["Zn", "2b", 0, 0, 0.5]], "relaxed_in": "r²SCAN", "starting_structure": "a calculated one from the Alexandria database", "slab": {"atoms": 20, "thickness_A": 17.4, "surface_cell": {"a": 3.98, "b": 3.98, "gamma": 90.0}}}, "values": {"mean_surface_energy_J_per_m2": 2.01, "work_function_eV": [5.66, 4.06], "mean_tensile_surface_stress_averaged_over_directions_N_per_m": 2.2, "outer_atoms_move_out_from_slab_middle_A": [{"Pt": -0.03}, {"Cu": -0.09, "Zn": -0.1}]}, "ground_state": {"method": "r²SCAN", "program": "dft", "energy_above_hull_meV_per_atom": 0, "magnetic_order": "none"}, "notes_on_the_results": {"notes": ["Another cut of this face gives 1.95 J/m²."]}, "run_times": {"this_property": ["The learned potential PET-OMat, first guess at the structure, which DFT may not use (4 atoms): 7 s on 4 vCPUs (Intel Xeon).", "The learned potential PET-OMat, screening and relaxations of candidate slabs, 3 runs (at most 112 atoms): from 28 s (1 face) to 2.1 min (13 faces) on 16 vCPUs, summing to 3.0 min.", "r²SCAN relaxation in a fixed cell, 6 runs (cell with vacuum, 4 steps): from 30 s (20 atoms, 100 k-points) to 3.8 min (40 atoms, 54 k-points) on 16 vCPUs, summing to 7.5 min.", "r²SCAN single point, 8 runs: from 23 s (8 atoms, 1,900 k-points) to 3.0 min (40 atoms, 104 k-points, cell with vacuum) on 16 vCPUs, summing to 9.1 min.", "r²SCAN single point, 3 runs (4 atoms): from 38 s (3,900 k-points) to 69 s (3,724 k-points) on 4 vCPUs (AMD EPYC), summing to 2.5 min.", "Together these used 5.4 vCPU-hours.", "These runs were for 6 cuts of its faces together."]}}